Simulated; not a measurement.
{"formula": "MnSc3Hf3N8", "space_group": "R-3m", "property": "plasma frequency and Fermi velocity", "method": {"name": "r²SCAN", "program": "The DFT code and BoltzTraP2 26.3.1", "known_error": "In our tests on 28 metals, its plasma frequencies missed the measured ones by 13% in the median and were mostly too high, most of all in the magnets Fe and FeSn, at 1.7 and 2.6 times the measured."}, "notes": ["BoltzTraP2 interpolated the bands from 1276 irreducible k-points. The sums over the Fermi surface are at 300 K, without spin–orbit coupling, averaged over magnetic domains. The plasma frequency is Drude's, unscreened. All electrons are taken to have one mean free path λ, which isn't calculated. Correlations that make electrons heavier are left out.", "These are the figures of the magnetic order that is given, and can change much with that order.", "The remaining notes are on the crystal's structure and ground state.", "r²SCAN can give a metal moments that are too large, or that the real one lacks, and can choose the wrong order."], "caution": "The crystal's structure or ground state is in some doubt; see the notes after the results.", "structure": {"cell": {"a": 6.271, "c": 15.449}, "sites": [["Mn", "3a", 0, 0, 0], ["Sc", "9d", 0.5, 0, 0.5], ["Hf", "9e", 0.5, 0, 0], ["N", "6c", 0, 0, 0.2513], ["N", "18h", 0.1565, 0.8435, 0.0758]], "relaxed_in": "r²SCAN", "starting_structure": "a calculated one from the Alexandria database"}, "values": {"plasma_frequency_eV": 3.47, "rms_fermi_velocity_1e5_m_per_s": 6.94, "resistivity_times_mean_free_path_1e-16_ohm_m2": 29.0, "lowest_plasma_frequency_eV": 3.43, "highest_plasma_frequency_eV": 3.53, "resistivity_times_mean_free_path_along_best_axis_1e-16_ohm_m2": 27.9, "resistivity_times_mean_free_path_along_worst_axis_1e-16_ohm_m2": 29.6}, "ground_state": {"method": "r²SCAN", "program": "dft", "energy_above_hull_meV_per_atom": 49, "magnetic_order": "antiferromagnetic", "kind_of_order_is_decided_in_this_method": false}, "notes_on_the_results": {"notes": ["The plasma frequency is 3.43 eV in the ab plane and 3.53 along c, with a root mean square of 3.47. On their own k-mesh, these sums have 0.11 states per eV and atom at the Fermi level.", "The resistivity times λ is 29.6 × 10⁻¹⁶ Ω m² in the ab plane and 27.9 along c, with a harmonic mean of 29.0.", "The remaining notes are on the crystal's structure and ground state.", "The magnetic order is undecided, since the lowest states are too close to rank with confidence."]}, "run_times": {"this_property": ["r²SCAN single point with band energies, 9 runs (30 atoms, 256 k-points, spin-polarised): from 73 s (bands at 69 k-points) to 3.8 min (bands at 320 k-points) on 16 vCPUs (AMD EPYC), summing to 24 min.", "BoltzTraP2, band interpolation and Boltzmann transport, 4 runs (30 atoms, 12 bands): from 4 s (69 irreducible k-points) to 15 s (1,276 irreducible k-points) on 4 vCPUs (AMD EPYC), summing to 31 s.", "Together these used 6.5 vCPU-hours."]}}